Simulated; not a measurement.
{"formula": "Ba3Ag2In3", "space_group": "Cmcm", "property": "electric field gradients and quadrupole couplings", "method": {"name": "r²SCAN", "program": "dft", "known_error": "In our tests on 74 crystals, 83 quadrupole couplings of various elements lay typically 10% from the measured ones, and within 25% four times in five, though small ones can be far off."}, "notes": ["The gradients are for atoms at rest. Vzz is the tensor's principal value of largest size. A coupling is the size of eQVzz/h, for the isotope's tabulated quadrupole moment Q (Stone, IAEA, INDC(NDS)-0833, 2021). A site's number counts its element's sites in the structure's order.", "Spin–orbit coupling is left out, which can move the gradients at and beside In. In our tests it moved some heavy elements' by next to nothing, and Bi's in Bi₂Se₃ by over half."], "caution": "Some of these results are doubtful; see the notes after them.", "values": {"sites": {"Ba1": {"Vzz_1e21_V_per_m2": -4.71, "asymmetry": 0.36, "isotope": "137Ba", "quadrupole_coupling_size_MHz": 26.9, "highest_NQR_line_MHz": 13.7}, "Ba2": {"Vzz_1e21_V_per_m2": 4.03, "asymmetry": 0.68, "isotope": "137Ba", "quadrupole_coupling_size_MHz": 23.0, "highest_NQR_line_MHz": 12.4}, "Ag": {"Vzz_1e21_V_per_m2": 8.61, "asymmetry": 0.05}, "In1": {"Vzz_1e21_V_per_m2": 7.18, "asymmetry": 0.83, "Vzz_axis": "along b", "isotope": "115In", "quadrupole_coupling_size_MHz": 134, "highest_NQR_line_MHz": 21.0}, "In2": {"Vzz_1e21_V_per_m2": 6.17, "asymmetry": 0.16, "Vzz_axis": "at 83° to its shortest bond (to Ag)", "isotope": "115In", "quadrupole_coupling_size_MHz": 115, "highest_NQR_line_MHz": 19.1}}}, "structure": {"cell": {"a": 5.187, "b": 11.561, "c": 17.458}, "sites": [["Ba", "4c", 0, 0.1109, 0.25], ["Ba", "8f", 0, 0.4092, 0.1075], ["Ag", "8f", 0, 0.2933, 0.598], ["In", "4c", 0, 0.8085, 0.25], ["In", "8f", 0, 0.1243, 0.0373]], "relaxed_in": "r²SCAN", "starting_structure": "a calculated one from the Alexandria database"}, "ground_state": {"method": "r²SCAN", "program": "dft", "energy_above_hull_meV_per_atom": 72, "magnetic_order": "none"}, "notes_on_the_results": {"notes": ["At In1, a coarser mesh of k-points changes the gradient by 6%.", "By Löwdin's projections, In1's p orbital along the axis of Vzz holds 0.73 electrons, and the two across it 0.81 each on average; In2's p orbital along the axis of Vzz holds 0.69 electrons, and the two across it 0.77 each on average. These counts move charge from anions to cations, so they compare only between sites with like neighbours, and to about 0.03 electron. In our tests an imbalance of under 0.2 electron followed the gradient poorly.", "At Ba1, Ba2 and Ag, a coarser mesh of k-points may change the gradient by up to a quarter, or by 0.04 × 10²¹ V/m² where it is small.", "Where the asymmetry is near 1, Vzz's sign and axis say little."]}, "run_times": {"this_property": ["r²SCAN single point with electric field gradients, 2 runs (16 atoms): 20 s (225 k-points) and 28 s (384 k-points) on 16 vCPUs (AMD EPYC).", "r²SCAN single point (16 atoms, 225 k-points): 27 s on 16 vCPUs (AMD EPYC).", "Together these used 20 vCPU-minutes."]}}